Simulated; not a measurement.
{"formula": "Bi2Ti4O11", "space_group": "C2/m", "property": "surface energy and band edges", "of": {"face": "(1 1 0)", "termination": "Bi, with O at 0.12 Å beneath it as cut"}, "method": {"name": "r²SCAN on a slab, with HSE06 for the band edges that are marked so", "program": "dft", "known_error": "In our tests on ten faces, ionisation energies were on average 0.4 eV off in HSE06 and 0.8 in r²SCAN, and up to 1.1 and 1.7 too low (MgO), and seven faces' affinities 0.3 and 0.4 eV off on average, and up to 0.9 and 1.2; the surface energy is untested."}, "notes": ["The cut breaks 6.9 Bi–O (2.37 to 2.45 Å) and 6.9 Ti–O (1.91 to 1.94 Å) bonds per nm², for the two new faces together.", "The slab is bare and stoichiometric. A learned potential (PET-OMat) chose its cut and starting positions, from which r²SCAN relaxed it, with its middle held. A reconstruction may have been missed.", "The values leave out spin–orbit coupling."], "structure": {"cell": {"a": 14.723, "b": 3.777, "c": 10.164, "beta": 132.79}, "sites": [["Bi", "4i", 0.3898, 0, 0.1404], ["Ti", "4i", 0.1191, 0, 0.5331], ["Ti", "4i", 0.1618, 0, 0.2183], ["O", "2a", 0, 0, 0], ["O", "4i", 0.0633, 0, 0.6683], ["O", "4i", 0.1255, 0, 0.3551], ["O", "4i", 0.2094, 0, 0.0501], ["O", "4i", 0.2994, 0, 0.7601], ["O", "4i", 0.3547, 0, 0.4291]], "relaxed_in": "r²SCAN", "starting_structure": "a calculated one from the Materials Project", "slab": {"atoms": 85, "thickness_A": 17.8, "surface_cell": {"a": 7.6, "b": 7.71, "gamma": 96.8}}}, "values": {"surface_energy_J_per_m2": 0.7, "ionisation_energy_eV": 6.26, "electron_affinity_eV": 3.76, "ionisation_energy_hse06_eV": 6.85, "electron_affinity_hse06_eV": 3.32, "gap_at_face_eV": 2.5, "tensile_surface_stress_averaged_over_directions_N_per_m": 1.0, "outer_atoms_move_out_from_slab_middle_A": {"Bi": -0.3}}, "ground_state": {"method": "r²SCAN", "program": "dft", "energy_above_hull_meV_per_atom": 0, "magnetic_order": "none"}, "notes_on_the_results": {"notes": ["The remaining notes are on the crystal's structure and ground state.", "Without spin–orbit coupling, a wide gap in r²SCAN of an oxide of Bi is typically within about 10% of the measured edge of absorption."]}, "run_times": {"this_property": ["The learned potential PET-OMat, first guess at the structure, which DFT may not use (17 atoms): 9 s on 4 vCPUs (Intel Xeon).", "The learned potential PET-OMat, screening and relaxations of candidate slabs, 4 runs: from 62 s (at most 128 atoms, 1 face) to 9.2 min (at most 128 atoms, 16 faces) on 16 vCPUs (AMD EPYC), summing to 16 min.", "r²SCAN relaxation in a fixed cell, 6 runs (cell with vacuum): from 97 s (51 atoms, 9 k-points, 8 steps) to 36 min (153 atoms, 4 k-points, 9 steps) on 16 vCPUs, summing to 64 min.", "r²SCAN single point, 9 runs (cell with vacuum): from 19 s (68 atoms, 4 k-points) to 3.4 min (153 atoms, 4 k-points) on 16 vCPUs, summing to 9.9 min.", "r²SCAN single point, 3 runs (17 atoms): from 11 s (52 k-points) to 23 s (96 k-points) on 4 vCPUs (AMD EPYC), summing to 47 s.", "r²SCAN single point with band energies, 3 runs (cell with vacuum): from 3.8 min (85 atoms, 9 k-points, bands at 20 k-points) to 54 min (153 atoms, 4 k-points, bands at 14 k-points) on 16 vCPUs, summing to 62 min.", "r²SCAN single point with band energies, 2 runs (17 atoms, bands at 1 k-point): 5 s (40 k-points) and 6 s (60 k-points) on 4 vCPUs (AMD EPYC).", "HSE06 single point with band energies (17 atoms, 60 k-points, bands at 4 k-points): 95 s on 16 vCPUs (AMD EPYC).", "HSE06 single point, 2 runs (4 k-points, cell with vacuum): 13 min (51 atoms) and 40 min (68 atoms) on 16 vCPUs (AMD EPYC).", "HSE06 single point (102 atoms, 4 k-points, cell with vacuum): 31 min on 32 vCPUs (AMD EPYC).", "Together these used 72 vCPU-hours.", "These runs were for 3 cuts of its faces together."]}}